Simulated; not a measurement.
{"formula": "Ni2(SeO3)F2", "space_group": "Pnma", "property": "relaxed structure and formation energy", "method": {"name": "r²SCAN+U (U = 2.4 eV on Ni)", "program": "dft", "known_error": "On oxides and halides with a U in our tests, it missed measured formation enthalpies by 0.03 eV per atom and volumes by 1% on average. Its competing phases and elements may have used any of our builds. Put on one zero, their energies agreed within 0.13 meV per atom in nine of ten, but about one magnetic run in fifty ended in another state."}, "notes": ["A learned potential took the relaxation's first steps, and DFT finished it. No distortion of lower symmetry was looked for, except any that an order of spins or orbitals brings, so the crystal may be unstable against one.", "The hull is built from a list of measured and predicted phases of these elements, in the same method. Most of those were relaxed by a learned potential and then loosely by DFT, which in a few left the potential's cell as it was.", "The energies of the metals with a U, and of O₂, F₂ and Cl₂, each have a shift that is fitted to measured formation enthalpies.", "In our tests on fluorides of Cr and Co, the method favoured the metal's higher valence by about 0.2 eV per metal atom, which bears on the energy above the hull.", "A label such as O1 counts that element's sites, in the structure's order.", "The formation energy is relative to Ni's fitted energy, trigonal Se, O₂'s fitted energy and F₂'s fitted energy.", "Our list of phases has no other structure of this formula, so none was compared.", "In our tests on oxides of divalent Mn or Ni, the gap in r²SCAN with a U was mostly too narrow, by up to 1.8 eV.", "r²SCAN+U can choose the wrong magnetic order, or give one to a crystal that really has none."], "values": {"formation_energy_eV_per_atom": -1.579, "energy_above_hull_meV_per_atom": 0, "band_gap_eV": 3.9, "gap_is_direct": false, "least_direct_gap_eV": 3.92, "density_g_per_cm3": 5.03, "volume_Å3_per_atom": 11.65, "magnetic_order": "antiferromagnetic", "kind_of_order_is_decided_in_this_method": true, "net_moment_μB_per_formula_unit": 0.0, "dimensions_of_bonding": 3, "is_polar": false, "nearest_neighbours_Å": {"Se–O": 1.71, "Ni–O": 2.02, "Ni–F": 2.03}, "neighbours": {"Ni": "3 O (1 at 2.02, 1 at 2.06 and 1 at 2.08 Å) and 3 F (2 at 2.03 and 1 at 2.07 Å) [NiO₃F₃ octahedron, angles 78 to 100°]", "Se": "3 O (2 at 1.71 and 1 at 1.74 Å) [SeO₃ trigonal pyramid]", "O1": "1 Se at 1.74 Å and 2 Ni at 2.08 Å", "O2": "1 Se at 1.71 Å and 2 Ni at 2.02 and 2.06 Å", "F": "3 Ni (2 at 2.03 and 1 at 2.07 Å)"}, "shortest_distances_of_other_pairs_Å": {"Ni–Ni": 3.15}, "lowest_mixture_of_other_formulas": [{"formula": "NiSeO3", "space_group": "C2/c", "share_of_atoms": 0.625, "formation_energy_eV_per_atom": -1.089, "structure_is_from": "the Materials Project"}, {"formula": "NiF2", "space_group": "P4_2/mnm", "share_of_atoms": 0.375, "formation_energy_eV_per_atom": -2.309, "structure_is_from": "the Materials Project"}], "energy_above_that_mixture_meV_per_atom": -32}, "structure": {"cell": {"a": 7.166, "b": 9.926, "c": 5.24}, "sites": [["Ni", "8d", 0.0891, 0.0626, 0.2484], ["Se", "4c", 0.3158, 0.25, 0.6501], ["O", "4c", 0.1651, 0.25, 0.3906], ["O", "8d", 0.0371, 0.6203, 0.0781], ["F", "8d", 0.1607, 0.5462, 0.5702]], "relaxed_in": "r²SCAN+U (U = 2.4 eV on Ni)", "before_relaxation": {"source": "a guess, made by putting other elements into another crystal's structure, and relaxing or resizing it with learned potentials", "space_group": "Pnma", "cell": {"a": 7.153, "b": 9.869, "c": 5.256}, "sites": [["Ni", "8d", 0.0877, 0.0622, 0.2443], ["Se", "4c", 0.3126, 0.25, 0.6459], ["O", "4c", 0.1682, 0.25, 0.3795], ["O", "8d", 0.0358, 0.6201, 0.0793], ["F", "8d", 0.1607, 0.5436, 0.57]]}}, "notes_on_the_results": {"notes": ["Through its 3 O and 3 F, Ni shares edges with 2 Ni, and corners with 5 Ni (Ni–F/O–Ni 124 to 130°) and 3 Se. Through its 3 O, Se shares corners with 6 Ni.", "The relaxed crystal is itself among the listed phases, one built by analogy with a form of Co₂SeO₃F₂.", "Occupations of the d shells' natural orbitals, out of 1 for each spin, with U = 2.4 eV on Ni: Ni, majority 1.00 × 4, 0.99 and minority 1.00 × 3, 0.13, 0.10.", "The band gap is indirect, from a point near k = (0, 0, 0.39) to Γ. The least direct gap lies at Γ. Here k is in the reciprocal axes of the conventional cell."]}, "run_times": {"relaxation_and_ground_state": ["The learned potential PET-OMat, first guess at the structure, which DFT may not use (32 atoms): 11 s on 4 vCPUs (AMD EPYC).", "r²SCAN+U single point, 26 runs (spin-polarised): from 8 s (32 atoms, 16 k-points, light settings) to 90 s (32 atoms, 108 k-points) on 16 vCPUs, summing to 7.6 min.", "r²SCAN+U single point, 15 runs (32 atoms, 16 k-points, light settings): from 14 s to 39 s (spin-polarised) on 4 vCPUs, summing to 7.6 min.", "r²SCAN+U relaxation (32 atoms, 36 k-points, spin-polarised, 5 steps): 22 s on 16 vCPUs (AMD EPYC).", "r²SCAN+U single point with band energies, 2 runs (32 atoms, 108 k-points, spin-polarised): 58 s (bands at 23 k-points) and 82 s (bands at 55 k-points) on 16 vCPUs (AMD EPYC).", "Together these used 3.3 vCPU-hours."]}}